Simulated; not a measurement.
{"formula": "ScNi2Si3", "space_group": "I4/mmm", "property": "electron–phonon coupling and superconductivity", "method": {"name": "An attempt at harmonic phonons and their coupling to the electrons by linear response in r²SCAN, without spin–orbit coupling, and then at the isotropic Eliashberg equations, with an assumed μ* of 0.13, the conventional value (arXiv:cond-mat/9604124), which we take at the phonons' root mean square energy", "program": "dft", "known_error": "In our tests on 39 superconductors it gave 0.3 to 5.5 times the measured transition temperature, and typically 1.3 times, on 20 its λ was typically 1.5 times the value inferred from experiment, and a few metals that hardly superconduct, or don't, got transitions of up to 12 K."}, "notes": ["The DFT code relaxed the crystal again in r²SCAN, where its volume is the same. Linear response gave its harmonic phonons and their coupling to the electrons, on a mesh that stands for a supercell 11 Å wide. The electrons' smearing of 0.4 eV, with which the phonons were calculated, can hide a weak charge-density wave. For the sums over the Fermi surface, the phonons and their coupling were interpolated onto a much denser mesh.", "In our test, V and two compounds of Ni got three to five times their measured transitions, and other crystals that are rich in V, Cr or Ni may too."], "caution": "Some of these results are doubtful; see the notes after them.", "values": {"electron_phonon_coupling_lambda": null, "superconducting_temperature_K": null}, "structure": {"cell": {"a": 3.773, "c": 23.647}, "sites": [["Sc", "4e", 0, 0, 0.1499], ["Ni", "4d", 0, 0.5, 0.25], ["Ni", "4e", 0, 0, 0.4005], ["Si", "4e", 0, 0, 0.3061], ["Si", "8g", 0, 0.5, 0.05]], "relaxed_in": "r²SCAN", "starting_structure": "a calculated one from the Materials Project"}, "ground_state": {"method": "r²SCAN", "program": "dft", "energy_above_hull_meV_per_atom": 12, "magnetic_order": "ferromagnetic", "kind_of_order_is_decided_in_this_method": false}, "notes_on_the_results": {"notes": ["No value is given. The ground state has moments, which a run in PBEsol didn't keep, and this calculation is of the crystal without them.", "The run's numbers follow all the same. They may be far off.", "Coupling: λ = 0.39, with 0.47 states per eV per atom at r²SCAN's Fermi level. The phonons that couple have a logarithmic mean of 22.9 meV and a root mean square of 27.5 meV, so λ⟨ω²⟩ = 292 meV². That product goes inversely as the mass of the atoms that move, so it weighs light atoms most, and compares the strength of scattering only between crystals of like masses. The highest phonon is 57.7 meV.", "Phonons under 22.5 meV give half of λ. By wavevector, the 44% of the zone that couples most strongly gives half. The three lowest of the 36 branches give 20%. By the atoms that move, Sc gives 0.08, Ni gives 0.15 and Si gives 0.16.", "Transition: the isotropic Eliashberg equations give 0.32 K with an assumed repulsion of μ* = 0.13 at the phonons' root mean square energy, 0.81 K with 0.10 and none down to 0.1 K with 0.16. McMillan's formula gives 0.37 K, and Allen and Dynes's 0.37 K.", "The anisotropic equations, which let the gap vary over the Fermi surface as it can in a clean crystal, and follow the density of states away from the Fermi level, give 0.71 K. At a quarter of that temperature, the middle 90% of the states at the Fermi level have gaps of 0.026 to 0.140 meV, a spread of 139% of their mean. With a transition under 1 K, that spread is unsure, and isn't among the values.", "The coupling makes the electrons 1 + λ = 1.39 times as heavy, and with that their heat capacity over the temperature is γ = 9.22 mJ/(mol K²) per formula unit. The bands alone give a plasma energy of E = 4.1 eV and a Fermi speed of v = 0.44 × 10⁶ m/s, in the mean over directions. Without defects, the London penetration depth is then ħc√(1 + λ)/E = 56 nm. Mitrović's fit gives a superconducting gap of Δ = 0.0484 meV for the isotropic transition, and so a coherence length of ħv/(πΔ(1 + λ)) = 1380 nm.", "With an eighth of the points on the mesh for the Fermi surface, λ comes out 2% higher, and the transition within 0.1 K. The full mesh's density of states is within 3% of the converged one. The phonons' own mesh wasn't refined. The phonons were calculated directly at none of the wavevectors that would double the primitive cell, so an instability there could be missed.", "The remaining notes are on the crystal's structure and ground state.", "The magnetic order is undecided, since the lowest states are too close to rank with confidence. DFT often gives a metal weak moments that the real one lacks, so this one's may not be real."]}, "run_times": {"this_property": ["r²SCAN single point, 2 runs (12 atoms): 6 s (49 k-points) and 19 s (675 k-points) on 4 vCPUs (AMD EPYC).", "r²SCAN relaxation (12 atoms, 256 k-points, 5 steps): 8 s on 16 vCPUs (AMD EPYC).", "r²SCAN DFPT electron–phonon coupling with its ground state, Boltzmann resistivity and Eliashberg equations (12 atoms, 243 k-points, 9-point q-mesh, 4,608-point fine k- and q-mesh): 29 min on 60 vCPUs (AMD EPYC).", "Together these used 29 vCPU-hours."]}}